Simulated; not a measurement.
{"formula": "Sr6Au3Zn", "space_group": "P2_1/m", "property": "Mössbauer parameters", "of": {"nucleus": "197Au"}, "method": {"name": "r²SCAN", "program": "dft", "known_error": "Those of linear gold(I) were 11 to 38% too small, and those of square-planar gold(III) up to 1.9 mm/s off, most of all where the measured one is near zero."}, "notes": ["Spin–orbit coupling is left out, which can move the gradients at and beside Au. In our tests it moved some heavy elements' by next to nothing, and Bi's in Bi₂Se₃ by over half.", "The line was fitted to shifts from −1.47 to +2.45 mm/s, so one outside that range may be further off."], "values": {"sites": {"Au1": {"isomer_shift_mm_per_s": null, "quadrupole_splitting_mm_per_s": -1.34, "Vzz_1e21_V_per_m2": -12.5, "asymmetry": 0.22, "Vzz_axis": "at 17° to its shortest bond (to Zn)"}, "Au2": {"isomer_shift_mm_per_s": null, "quadrupole_splitting_mm_per_s": 1.79, "Vzz_1e21_V_per_m2": 15.9, "asymmetry": 0.62, "Vzz_axis": "at 87° to its shortest bond (to Au)"}, "Au3": {"isomer_shift_mm_per_s": null, "quadrupole_splitting_mm_per_s": -1.25, "Vzz_1e21_V_per_m2": -11.7, "asymmetry": 0.06, "Vzz_axis": "at 68° to its shortest bond (to Sr)"}}}, "structure": {"cell": {"a": 11.745, "b": 4.533, "c": 14.41, "beta": 111.81}, "sites": [["Sr", "2e", 0.0149, 0.25, 0.3902], ["Sr", "2e", 0.0637, 0.25, 0.9074], ["Sr", "2e", 0.3893, 0.25, 0.5799], ["Sr", "2e", 0.6589, 0.25, 0.9075], ["Sr", "2e", 0.6596, 0.25, 0.1956], ["Sr", "2e", 0.7491, 0.25, 0.6776], ["Au", "2e", 0.1636, 0.25, 0.1539], ["Au", "2e", 0.4116, 0.25, 0.9696], ["Au", "2e", 0.809, 0.25, 0.4774], ["Zn", "2e", 0.4151, 0.25, 0.2725]], "relaxed_in": "r²SCAN", "starting_structure": "a calculated one from the Alexandria database"}, "ground_state": {"method": "r²SCAN", "program": "dft", "energy_above_hull_meV_per_atom": 62, "magnetic_order": "none"}, "notes_on_the_results": {"notes": ["The parameters are for atoms at rest. Velocities are for the γ ray of 77.3 keV. The splitting has the sign of eQVzz, for the ground level's tabulated quadrupole moment Q of +547 mb (Stone, IAEA, INDC(NDS)-0833, 2021). A site's number counts its element's sites in the structure's order.", "At Au1 the isomer shift comes out as +6.59 mm/s.", "At Au2 the isomer shift comes out as +6.67 mm/s.", "At Au3 the isomer shift comes out as +7.92 mm/s.", "By Löwdin's projections in the DFT code, Au1's d orbitals hold 9.71 electrons, and dxy + dx²−y² − (dxz + dyz)/2 − dz² is 0.00, with z along the axis of Vzz; Au2's d orbitals hold 9.71 electrons, and dxy + dx²−y² − (dxz + dyz)/2 − dz² is 0.00, with z along the axis of Vzz; Au3's d orbitals hold 9.69 electrons, and dxy + dx²−y² − (dxz + dyz)/2 − dz² is 0.00, with z along the axis of Vzz. These counts move charge from anions to cations, so they compare only between sites with like neighbours, and to about 0.03 electron. A positive imbalance makes Vzz more positive, but uneven p orbitals, which aren't counted, often outweigh it.", "The isomer shift is against a source in Pt, from the density at the nucleus by a straight line that is fitted to the measured shifts of 12 sites. It misses those by nearly a fifth of their range, so the shift isn't given as a value."]}, "run_times": {"this_property": ["r²SCAN single point with electric field gradients (20 atoms, 280 k-points): 2.1 min on 16 vCPUs (Intel Xeon).", "r²SCAN single point with electric field gradients on a coarser k-mesh as a check (20 atoms, 140 k-points): 1.9 min on 4 vCPUs (Intel Xeon).", "r²SCAN single point (20 atoms, 140 k-points): 89 s on 16 vCPUs (Intel Xeon).", "Together these used 65 vCPU-minutes."]}}